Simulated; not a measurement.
{"formula": "Sb4O5Br2", "space_group": "P2_1/c", "property": "Seebeck coefficient against doping and temperature", "of": {"carriers": "electrons"}, "method": {"name": "Boltzmann equation at a constant relaxation time, on r²SCAN's bands with spin–orbit coupling", "program": "The DFT code and BoltzTraP2 26.3.1", "known_error": "In our only tests with gaps over 1 eV in r²SCAN, on three oxides and TiCoSb, whose gaps reach 2.2 eV, it fell short of all 14 measured coefficients, typically by a third. Our checks add no k-points between the lines that a note describes, so a value can occasionally be off by several times what they show, above all where many bands cross near an edge, as in a supercell."}, "notes": ["Each mass is that of one parabolic band with as many electrons and the same conductivity or Seebeck coefficient.", "The values without an axis are for grains of all orientations side by side. In so low a symmetry the axes are the conductivity's principal ones, which are found anew at each doping and temperature.", "While one sign of carrier conducts, the coefficient depends on how the relaxation time changes with energy, and not on its length. The second set of values has scattering in proportion to the density of states, which in doped crystals missed measurements by more, nearly always falling short, and sometimes had the wrong sign.", "Doping only moves the Fermi level in the static crystal's bands, which is crude at 10²¹ per cm³. Phonon drag and polarons are left out, and whether the crystal can be so doped or so heated isn't calculated.", "The remaining notes are on the crystal's structure and ground state.", "The gap in r²SCAN is typically 20 to 30% too narrow, by our tests.", "With spin–orbit coupling a gap in r²SCAN is usually too narrow, so it needn't be nearer the real one than the gap without."], "caution": "Some of these results are doubtful; see the notes after them.", "values": {"net_doping_per_cm3": [1e+18, 1e+19, 1e+20, 1e+21], "seebeck_coefficient_microvolt_per_K": {"300 K": [-475, -282, -126, -50], "600 K": [-600, -404, -223, -98], "900 K": [-677, -479, -289, -131]}, "seebeck_coefficient_with_scattering_by_density_of_states_microvolt_per_K": {"300 K": [-406, -213, -60, -13], "600 K": [-509, -313, -134, -32], "900 K": [-578, -381, -193, -55]}, "seebeck_coefficient_by_axis_microvolt_per_K": {"best conducting": {"300 K": [-478, -285, -128, -46], "600 K": [-600, -404, -222, -91], "900 K": [-672, -474, -283, -123]}, "second": {"300 K": [-472, -279, -128, -55], "600 K": [-606, -410, -231, -101], "900 K": [-684, -487, -296, -134]}, "third": {"300 K": [-473, -278, -112, -51], "600 K": [-582, -385, -203, -114], "900 K": [-670, -473, -285, -155]}}, "conductivity_over_relaxation_time_1e18_per_ohm_m_s": {"300 K": [0.033, 0.32, 2.8, 20], "600 K": [0.026, 0.26, 2.5, 19], "900 K": [0.022, 0.22, 2.2, 18]}, "conductivity_over_relaxation_time_by_axis_1e18_per_ohm_m_s": {"best conducting": {"300 K": [0.047, 0.46, 4.1, 29], "600 K": [0.038, 0.38, 3.6, 28], "900 K": [0.032, 0.32, 3.1, 25]}, "second": {"300 K": [0.037, 0.36, 3.1, 26], "600 K": [0.03, 0.3, 2.8, 25], "900 K": [0.027, 0.27, 2.6, 23]}, "third": {"300 K": [0.015, 0.14, 1.2, 5.7], "600 K": [0.011, 0.11, 0.95, 6.3], "900 K": [0.0085, 0.084, 0.8, 6.5]}}, "fermi_level_above_the_conduction_band_bottom_eV": {"300 K": [-0.08, -0.01, 0.07, 0.26], "600 K": [-0.22, -0.1, 0.03, 0.24], "900 K": [-0.4, -0.22, -0.03, 0.21]}, "conductivity_mass_in_electron_masses": {"300 K": [0.86, 0.88, 1.0, 1.4], "600 K": [1.1, 1.1, 1.1, 1.4], "900 K": [1.3, 1.3, 1.3, 1.6]}, "seebeck_mass_in_electron_masses": {"300 K": [0.87, 0.88, 1.0, 1.7], "600 K": [1.1, 1.2, 1.3, 1.8], "900 K": [1.4, 1.4, 1.4, 1.7]}, "highest_power_factor_over_relaxation_time_1e10_W_per_m_K2_s": {"300 K": 5.3, "600 K": 19, "900 K": 31}, "doping_at_that_power_factor_per_cm3": {"300 K": 5e+20, "600 K": 1e+21, "900 K": 9e+20}, "seebeck_coefficient_at_that_power_factor_microvolt_per_K": {"300 K": -67, "600 K": -98, "900 K": -138}, "with_a_coefficient_of_at_least_100_microvolt_per_K": {"highest_power_factor_over_relaxation_time_1e10_W_per_m_K2_s": {"300 K": 4.7, "600 K": 19}, "doping_at_that_power_factor_per_cm3": {"300 K": 2e+20, "600 K": 9e+20}, "seebeck_coefficient_at_that_power_factor_microvolt_per_K": {"300 K": -101, "600 K": -101}}, "gap_of_these_bands_eV": 2.58}, "structure": {"cell": {"a": 6.728, "b": 5.199, "c": 13.48, "beta": 98.48}, "sites": [["Sb", "4e", 0.171, 0.2236, 0.5551], ["Sb", "4e", 0.1942, 0.6103, 0.7993], ["O", "2a", 0, 0, 0], ["O", "4e", 0.0677, 0.0064, 0.4187], ["O", "4e", 0.067, 0.1643, 0.2093], ["Br", "4e", 0.484, 0.2089, 0.8824]], "relaxed_in": "r²SCAN", "starting_structure": "a measured one from the Crystallography Open Database"}, "ground_state": {"method": "r²SCAN", "program": "dft", "energy_above_hull_meV_per_atom": 0, "magnetic_order": "none"}, "notes_on_the_results": {"notes": ["The bands have a gap of 2.58 eV, against a gap of 2.71 eV without spin–orbit coupling.", "The sums count the calculated bands' states within 1.2 eV of the band edges, with BoltzTraP2's limit on the Fermi function's argument (fd._FD_XMAX) set to 60. For the second set, our script finds the mean squared velocity at each energy in bins of 0.005 meV, on up to eight randomly shifted k-meshes.", "BoltzTraP2 interpolated the bands from 1,694 k-points that symmetry leaves distinct, and misses further points near the edges by about 4 meV. The crystal's lattice planes lie up to 13.3 Å apart, so each k-point near a band edge was put on a line of 16 across the zone, at right angles to those planes. As a check, the sums were repeated with lines of half as many, and with a Fourier series that is smoother from one line to the next, each time with other random shifts. That changes the given tables of Seebeck coefficients and conductivities by 3% or less, with a coefficient's size taken as at least 86 μV/K and at most 500.", "The highest power factor is sought among the dopings of 10¹⁷ to 10²¹ per cm³ that give the coefficient the carriers' own sign, and leave the Fermi level within 0.5 eV of the gap. At 600 K it is still rising at one of those limits. At 300 and 600 K its coefficient is under 100 μV/K in size, so the carriers' own conduction of heat would leave a poor thermoelectric."]}, "run_times": {"this_property": ["r²SCAN+SOC single point with band energies, 3 runs (22 atoms, 24 k-points): from 33 s (bands at 32 k-points) to 1.8 min (bands at 149 k-points) on 16 vCPUs (Intel Xeon), summing to 3.4 min.", "r²SCAN+SOC single point with band energies, 9 runs (22 atoms, 24 k-points): from 1.8 min (bands at 169 k-points) to 6.8 min (bands at 170 k-points) on 16 vCPUs (Intel Xeon), summing to 37 min.", "BoltzTraP2, band interpolation and Boltzmann transport, 3 runs (22 atoms, 14 bands): from 15 s (854 irreducible k-points) to 38 s (1,694 irreducible k-points) on 4 vCPUs, summing to 86 s.", "Together these used 11 vCPU-hours."]}}